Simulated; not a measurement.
{"formula": "C12H12N2S2", "space_group": "P2_1", "property": "Bader charges", "method": {"name": "r²SCAN+rVV10, with Bader's analysis of the density", "program": "our DFT code", "known_error": "In our tests on over 100 crystals, our DFT code's and VASP's mean charges of an element differed by 0.01 e in the median, and by about 0.3 e at most, in perchlorates, where our DFT code's match a calculation with all the electrons."}, "notes": ["Sites are numbered by element in the order of the structure's list, and are given only where an element's atoms differ by 0.05 e or more.", "A Bader charge is not an oxidation state: in a salt it's usually smaller, and in an alloy it also counts how the atoms share the space.", "Our own script averages the atoms' charges, and gives any maximum of the density on a bond between two like atoms of a non-metal or metalloid to those atoms.", "The remaining notes are on the crystal's structure and ground state.", "In a crystal of molecules, the gap in r²SCAN+rVV10 was typically 35 to 45% narrower than by G₀W₀ in our tests."], "values": {"mean_charges_e": {"C": 0.1, "H": 0.07, "N": -1.26, "S": 0.28}, "charges_of_unlike_sites_e": {"C1": -0.24, "C2": 0.76, "C3": -0.24, "C4": 0.76, "C5": -0.28, "C6": -0.03, "C7": -0.3, "C8": -0.02, "C9": 0.0, "C10": 0.01, "C11": 0.38, "C12": 0.37, "H1": 0.05, "H2": 0.05, "H3": 0.12, "H4": 0.13, "H5": 0.1, "H6": 0.01, "H7": 0.09, "H8": 0.02, "H9": 0.05, "H10": 0.08, "H11": 0.03, "H12": 0.08}, "mean_basin_volumes_Å3": {"C": 10.6, "H": 6.3, "N": 15.8, "S": 24.6}}, "structure": {"cell": {"a": 6.418, "b": 7.087, "c": 12.826, "beta": 100.44}, "sites": [["C", "2a", 0.0017, 0, 0.4037], ["C", "2a", 0.0474, 0.5801, 0.2321], ["C", "2a", 0.0892, 0.0229, 0.8644], ["C", "2a", 0.1462, 0.9666, 0.5018], ["C", "2a", 0.1634, 0.5754, 0.7807], ["C", "2a", 0.2155, 0.4777, 0.6154], ["C", "2a", 0.2398, 0.8726, 0.035], ["C", "2a", 0.3068, 0.0377, 0.889], ["C", "2a", 0.3096, 0.5213, 0.7209], ["C", "2a", 0.3926, 0.9519, 0.9867], ["C", "2a", 0.3718, 0.6079, 0.3476], ["C", "2a", 0.4757, 0.9469, 0.6125], ["H", "2a", -0.0329, 0.6407, 0.2933], ["H", "2a", 0.0732, 0.9104, 0.5668], ["H", "2a", 0.1909, 0.6187, 0.8628], ["H", "2a", 0.2605, 0.7951, 0.1088], ["H", "2a", 0.3036, 0.4336, 0.5552], ["H", "2a", 0.2743, 0.6431, 0.407], ["H", "2a", 0.4012, 0.1038, 0.8373], ["H", "2a", 0.3826, 0.9098, 0.6736], ["H", "2a", 0.4314, 0.3213, 0.4], ["H", "2a", 0.4781, 0.517, 0.7514], ["H", "2a", 0.4659, 0.7335, 0.3377], ["H", "2a", 0.4399, 0.4451, 0.981], ["N", "2a", 0.2478, 0.5579, 0.2461], ["N", "2a", 0.345, 0.9956, 0.5123], ["S", "2a", 0.0091, 0.4012, 0.0381], ["S", "2a", 0.0889, 0.0751, 0.2907]], "relaxed_in": "r²SCAN+rVV10", "starting_structure": "a measured one from the Crystallography Open Database"}, "ground_state": {"method": "r²SCAN+rVV10", "program": "our DFT code", "energy_above_hull_meV_per_atom": 241, "magnetic_order": "none"}, "notes_on_the_results": {"notes": ["The remaining notes are on the crystal's structure and ground state.", "Its volume ends 7% smaller than in the measured structure from which it began. The calculation leaves out thermal and zero-point expansion."]}, "run_times": {"this_property": ["Our DFT code, r²SCAN+rVV10 single point with Bader charges (56 atoms, 72 k-points): 32 s on 16 vCPUs (AMD EPYC)."]}}